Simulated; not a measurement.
{"formula": "Ca3Sn2O7", "space_group": "Cmc2_1", "property": "Seebeck coefficient against doping and temperature", "of": {"carriers": "holes"}, "method": {"name": "Boltzmann equation at a constant relaxation time, on HSE06's bands with spin–orbit coupling, as our own script fitted them to its levels and r²SCAN's", "program": "The DFT code and BoltzTraP2 26.3.1", "known_error": "In our only tests with gaps over 1 eV in r²SCAN, on three oxides and TiCoSb, whose gaps reach 2.2 eV, it fell short of all 14 measured coefficients, typically by a third."}, "notes": ["BoltzTraP2 interpolated the bands from 70 k-points that symmetry leaves distinct, and misses further points near the edges by about 4 meV.", "Each mass is that of one parabolic band with as many holes and the same conductivity or Seebeck coefficient.", "The values without an axis are for grains of all orientations side by side.", "While one sign of carrier conducts, the coefficient depends on how the relaxation time changes with energy, and not on its length. The second set of values has scattering in proportion to the density of states, which in doped crystals missed measurements by more, nearly always falling short, and sometimes had the wrong sign.", "Doping only moves the Fermi level in the static crystal's bands, which is crude at 10²¹ per cm³. Phonon drag and polarons are left out, and whether the crystal can be so doped or so heated isn't calculated.", "The remaining notes are on the crystal's structure and ground state.", "The gap in r²SCAN is typically 20 to 30% too narrow, by our tests."], "caution": "Some of these results are doubtful; see the notes after them.", "values": {"net_doping_per_cm3": [1e+18, 1e+19, 1e+20, 1e+21], "seebeck_coefficient_microvolt_per_K": {"300 K": [780, 581, 384, 192], "600 K": [859, 661, 463, 266], "900 K": [899, 701, 503, 305]}, "seebeck_coefficient_with_scattering_by_density_of_states_microvolt_per_K": {"300 K": [720, 522, 325, 137], "600 K": [822, 623, 425, 232], "900 K": [875, 676, 478, 282]}, "seebeck_coefficient_by_axis_microvolt_per_K": {"a": {"300 K": [807, 608, 410, 212], "600 K": [858, 660, 462, 263], "900 K": [892, 694, 496, 298]}, "b": {"300 K": [775, 577, 379, 188], "600 K": [857, 659, 461, 265], "900 K": [895, 697, 498, 301]}, "c": {"300 K": [772, 574, 376, 185], "600 K": [862, 664, 466, 270], "900 K": [907, 709, 511, 314]}}, "conductivity_over_relaxation_time_1e18_per_ohm_m_s": {"300 K": [0.0031, 0.031, 0.3, 2.7], "600 K": [0.0017, 0.017, 0.17, 1.6], "900 K": [0.0012, 0.012, 0.12, 1.2]}, "conductivity_over_relaxation_time_by_axis_1e18_per_ohm_m_s": {"a": {"300 K": [0.0017, 0.017, 0.17, 1.6], "600 K": [0.001, 0.01, 0.1, 0.97], "900 K": [0.00073, 0.0073, 0.072, 0.7]}, "b": {"300 K": [0.0039, 0.039, 0.38, 3.3], "600 K": [0.0021, 0.021, 0.21, 1.9], "900 K": [0.0015, 0.015, 0.15, 1.4]}, "c": {"300 K": [0.0037, 0.037, 0.36, 3.1], "600 K": [0.002, 0.02, 0.2, 1.8], "900 K": [0.0015, 0.015, 0.15, 1.4]}}, "fermi_level_below_the_valence_band_top_eV": {"300 K": [-0.18, -0.12, -0.06, 0.0], "600 K": [-0.43, -0.31, -0.19, -0.06], "900 K": [-0.68, -0.51, -0.33, -0.14]}, "conductivity_mass_in_electron_masses": {"300 K": [9.2, 9.2, 9.3, 11], "600 K": [17, 17, 17, 18], "900 K": [23, 23, 23, 24]}, "seebeck_mass_in_electron_masses": {"300 K": [9.2, 9.2, 9.2, 8.9], "600 K": [8.5, 8.5, 8.5, 8.4], "900 K": [7.7, 7.7, 7.7, 7.6]}, "highest_power_factor_over_relaxation_time_1e10_W_per_m_K2_s": {"300 K": 9.8, "600 K": 11, "900 K": 11}, "doping_at_that_power_factor_per_cm3": {"300 K": 1e+21, "600 K": 1e+21, "900 K": 1e+21}, "seebeck_coefficient_at_that_power_factor_microvolt_per_K": {"300 K": 192, "600 K": 266, "900 K": 305}, "gap_of_these_bands_eV": 4.45}, "structure": {"cell": {"a": 19.661, "b": 5.561, "c": 5.72}, "sites": [["Ca", "4a", 0, 0.2362, 0], ["Ca", "8b", 0.1916, 0.2416, 0.1119], ["Sn", "8b", 0.1003, 0.2512, 0.555], ["O", "4a", 0, 0.3542, 0.5934], ["O", "8b", 0.0783, 0.0521, 0.255], ["O", "8b", 0.1212, 0.4483, 0.8524], ["O", "8b", 0.2003, 0.16, 0.5185]], "relaxed_in": "r²SCAN", "starting_structure": "a calculated one from the Materials Project"}, "ground_state": {"method": "r²SCAN", "program": "dft", "energy_above_hull_meV_per_atom": 25, "magnetic_order": "none"}, "notes_on_the_results": {"notes": ["The holes are so heavy that they may hop rather than move in bands, which the calculation assumes.", "The bands are r²SCAN's, corrected by a fit to HSE06's own levels at 36 k-points. Near the edges the fit misses a point that is left out of it by about 7 meV, on average.", "The bands have a gap of 4.45 eV, against a gap of 3.50 eV in r²SCAN with spin–orbit coupling.", "Within 0.3 eV of their top, the valence bands have maxima at the zone-boundary point k = (0.5, 0.5, 0.5) (one valley, shared by 2 bands, 0.01 eV lower), at Γ (one valley, 0.03 eV lower), at the zone-boundary point k = (1, 0, 0) (one valley, 0.06 eV lower), at a point near k = (0.01, 0.35, 0.35) (2 valleys, in one spin–orbit branch, 0.07 eV lower) and further off at other points. Here k is in the reciprocal axes of the conventional cell. Near the valence band's top the fit misses one of HSE06's own levels by 49 meV, so a valley there may be only the fit's, and the holes' masses and coefficients may be well off. Valleys with a barrier of under 15 meV between them count as one. Where the coupling parts the spins, a valley that is named for a point may lie beside it.", "The highest power factor is sought among the dopings of 10¹⁷ to 10²¹ per cm³ that give the coefficient the carriers' own sign, and leave the Fermi level within 0.5 eV of the gap. At 300, 600 and 900 K it is still rising at one of those limits.", "The remaining notes are on the crystal's structure and ground state.", "Learned potentials relaxed some other structures of this formula and put them higher, and DFT didn't calculate them, so one may still be lower."]}, "run_times": {"this_property": ["r²SCAN+SOC single point with band energies, 4 runs (24 atoms, 36 k-points): from 23 s (bands at 6 k-points) to 79 s (bands at 64 k-points) on 16 vCPUs (AMD EPYC), summing to 2.9 min.", "Gaussian-process model of a hybrid's correction to the bands, 3 runs: 1 to 2 s each on 4 vCPUs (AMD EPYC), summing to 5 s.", "HSE06+SOC single point with band energies, 4 runs (24 atoms, 15 k-points, light settings): from 89 s (bands at 6 k-points) to 1.8 min (bands at 9 k-points) on 32 vCPUs (AMD EPYC), summing to 6.7 min.", "BoltzTraP2, band interpolation and Boltzmann transport (24 atoms, 48 bands, 70 irreducible k-points): 11 s on 4 vCPUs (AMD EPYC).", "BoltzTraP2, band interpolation and search for valleys (24 atoms, 48 bands, 70 irreducible k-points): 4 s on 4 vCPUs (AMD EPYC).", "Together these used 4.4 vCPU-hours."]}}